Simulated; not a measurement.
{"formula": "Mn9S8", "space_group": "Fm-3m", "property": "relaxed structure and formation energy", "method": {"name": "r²SCAN", "program": "dft", "known_error": "On magnetic metals in our tests, it missed measured formation enthalpies by 0.08 eV per atom and volumes by 2% on average. Its competing phases and elements may have used any of our builds. Put on one zero, their energies agreed within 0.13 meV per atom in nine of ten, but about one magnetic run in fifty ended in another state."}, "notes": ["A learned potential took the relaxation's first steps, and DFT finished it. No distortion of lower symmetry was looked for, except any that an order of spins or orbitals brings, so the crystal may be unstable against one.", "The hull is built from a list of measured and predicted phases of these elements, in the same method. Most of those were relaxed by a learned potential and then loosely by DFT, which in a few left the potential's cell as it was.", "In our tests the cohesive energies of 22 transition metals missed by 0.4 eV per atom on average, and a compound carries its elements' errors in proportion.", "The states at the Fermi level are averaged over about 0.1 eV.", "A label such as Mn1 counts that element's sites, in the structure's order.", "The formation energy is relative to antiferromagnetic δ-Mn (lower in r²SCAN than its usual form) and orthorhombic S₈.", "r²SCAN can give a metal moments that are too large, or that the real one lacks, and can choose the wrong order.", "r²SCAN's large moments on Mn made several metals' volumes over 5% too large in our tests."], "caution": "Some of these results are doubtful; see the notes after them.", "values": {"formation_energy_eV_per_atom": -0.918, "energy_above_hull_meV_per_atom": 136, "cohesive_energy_eV_per_atom": 4.02, "band_gap_eV": 0.0, "states_at_fermi_level_per_eV_per_atom": 0.42, "unenhanced_sommerfeld_coefficient_mJ_per_K2_per_mol_of_atoms": 0.98, "density_g_per_cm3": 3.79, "volume_Å3_per_atom": 19.36, "magnetic_order": "antiferromagnetic", "kind_of_order_is_decided_in_this_method": true, "net_moment_μB_per_formula_unit": 0.0, "dimensions_of_bonding": 3, "is_polar": false, "nearest_neighbours_Å": {"Mn–S": 2.33}, "neighbours": {"Mn1": "6 S at 2.69 Å [MnS₆ octahedron]", "Mn2": "4 S (1 at 2.33 and 3 at 2.42 Å) and 3 Mn at 2.79 Å [MnS₄ tetrahedron]", "S1": "4 Mn at 2.33 Å", "S2": "5 Mn (4 at 2.42 and 1 at 2.69 Å)"}, "lowest_mixture_of_other_formulas": [{"formula": "MnS", "space_group": "F-43m", "share_of_atoms": 0.941, "formation_energy_eV_per_atom": -1.12, "structure_is_from": "the Materials Project"}, {"formula": "Mn", "share_of_atoms": 0.059}], "energy_above_that_mixture_meV_per_atom": 136}, "structure": {"cell": {"a": 10.961}, "sites": [["Mn", "4a", 0, 0, 0], ["Mn", "32f", 0.3726, 0.3726, 0.3726], ["S", "8c", 0.25, 0.25, 0.25], ["S", "24e", 0.2451, 0, 0]], "relaxed_in": "r²SCAN", "before_relaxation": {"source": "a guess, made by putting other elements into another crystal's structure, and relaxing or resizing it with learned potentials", "space_group": "Fm-3m", "cell": {"a": 10.017}, "sites": [["Mn", "4a", 0, 0, 0], ["Mn", "32f", 0.375, 0.375, 0.375], ["S", "8c", 0.25, 0.25, 0.25], ["S", "24e", 0.2332, 0, 0]]}}, "notes_on_the_results": {"notes": ["Through its 6 S, Mn1 shares corners with 24 Mn (Mn–S–Mn 125°). Through its 4 S, Mn2 shares edges with 3 Mn, and corners with 9 Mn (Mn–S–Mn 109 to 125°).", "The MnS in the mixture lies 45 meV per atom below its usual form, which is in space group Fm-3m (COD 9008675).", "Learned potentials relaxed some other structures of this formula and put them higher, and DFT didn't calculate them, so one may still be lower.", "In its magnetic order, a distortion strains the crystal by up to 0.4% and shifts atoms by up to 0.02 Å, which is averaged out in the structure that is given. Before that averaging, Mn1 has 6 S (2 at 2.67 and 4 at 2.69 Å)."]}, "run_times": {"relaxation_and_ground_state": ["The learned potential PET-OMat, first guess at the structure, which DFT may not use (17 atoms): 16 s on 4 vCPUs (Intel Xeon).", "r²SCAN single point, 2 runs (17 atoms, spin-polarised): 4.4 min (4×4×4 k-mesh) and 5.8 min (6×6×6 k-mesh, light settings) on 4 vCPUs (Intel Xeon).", "r²SCAN relaxation, 6 runs (spin-polarised): from 8 s (17 atoms, 5×5×5 k-mesh, 2 steps) to 76 s (17 atoms, 5×5×5 k-mesh, 10 steps) on 16 vCPUs, summing to 3.7 min.", "r²SCAN single point, 6 runs (17 atoms, spin-polarised, light settings): from 16 s (5×5×5 k-mesh) to 29 s (6×6×6 k-mesh) on 4 vCPUs (Intel Xeon), summing to 2.2 min.", "r²SCAN single point, 28 runs (spin-polarised): from 6 s to 57 s (both of those: 17 atoms, 5×5×5 k-mesh, light settings) on 16 vCPUs, summing to 7.3 min.", "r²SCAN single point with band energies (34 atoms, 150 k-points, bands at 61 k-points, spin-polarised): 76 s on 16 vCPUs (AMD EPYC).", "Together these used 4.1 vCPU-hours."]}}